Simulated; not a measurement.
{"formula": "BaC2O2N2", "space_group": "R-3c", "property": "Seebeck coefficient against doping and temperature", "of": {"carriers": "electrons"}, "method": {"name": "Boltzmann equation at a constant relaxation time, on r²SCAN's bands with spin–orbit coupling", "program": "The DFT code and BoltzTraP2 26.3.1", "known_error": "In our only tests with gaps over 1 eV in r²SCAN, on three oxides and TiCoSb, whose gaps reach 2.2 eV, it fell short of all 14 measured coefficients, typically by a third. Our checks add no k-points between the lines that a note describes, so a value can occasionally be off by several times what they show, above all where many bands cross near an edge, as in a supercell."}, "notes": ["Each mass is that of one parabolic band with as many electrons and the same conductivity or Seebeck coefficient.", "The values without an axis are for grains of all orientations side by side.", "While one sign of carrier conducts, the coefficient depends on how the relaxation time changes with energy, and not on its length. The second set of values has scattering in proportion to the density of states, which in doped crystals missed measurements by more, nearly always falling short, and sometimes had the wrong sign.", "Doping only moves the Fermi level in the static crystal's bands, which is crude at 10²¹ per cm³. Phonon drag and polarons are left out, and whether the crystal can be so doped or so heated isn't calculated.", "The remaining notes are on the crystal's structure and ground state.", "The gap in r²SCAN is typically 20 to 30% too narrow, by our tests."], "caution": "Some of these results are doubtful; see the notes after them.", "structure": {"cell": {"a": 7.101, "c": 40.674}, "sites": [["Ba", "6a", 0, 0, 0.25], ["Ba", "12c", 0, 0, 0.1498], ["C", "36f", 0.038, 0.2023, 0.4621], ["O", "36f", 0.0068, 0.2685, 0.703], ["N", "36f", 0.0391, 0.2107, 0.5385]], "relaxed_in": "r²SCAN", "starting_structure": "a calculated one from the Materials Project"}, "values": {"net_doping_per_cm3": [1e+18, 1e+19, 1e+20, 1e+21], "seebeck_coefficient_microvolt_per_K": {"300 K": [-666, -468, -272, -93], "600 K": [-747, -549, -351, -161], "900 K": [-787, -589, -391, -195]}, "seebeck_coefficient_with_scattering_by_density_of_states_microvolt_per_K": {"300 K": [-609, -411, -216, null], "600 K": [-699, -500, -303, -116], "900 K": [-753, -554, -356, -165]}, "seebeck_coefficient_by_axis_microvolt_per_K": {"a": {"300 K": [-665, -466, -271, -93], "600 K": [-751, -553, -355, -166], "900 K": [-793, -594, -396, -201]}, "c": {"300 K": [-670, -471, -275, null], "600 K": [null, null, null, null], "900 K": [null, null, null, null]}}, "conductivity_over_relaxation_time_1e18_per_ohm_m_s": {"300 K": [0.0097, 0.097, 0.94, 6.6], "600 K": [0.0055, 0.055, 0.54, 4.5], "900 K": [0.0039, 0.039, 0.38, 3.4]}, "conductivity_over_relaxation_time_by_axis_1e18_per_ohm_m_s": {"a": {"300 K": [0.0092, 0.092, 0.88, 6.1], "600 K": [0.0052, 0.052, 0.51, 4.3], "900 K": [0.0037, 0.037, 0.37, 3.3]}, "c": {"300 K": [0.011, 0.11, 1.0, null], "600 K": [null, null, null, null], "900 K": [null, null, null, null]}}, "fermi_level_above_the_conduction_band_bottom_eV": {"300 K": [-0.14, -0.08, -0.02, 0.06], "600 K": [-0.35, -0.23, -0.11, 0.02], "900 K": [-0.58, -0.4, -0.22, -0.03]}, "conductivity_mass_in_electron_masses": {"300 K": [2.9, 2.9, 3.0, 4.3], "600 K": [5.1, 5.1, 5.2, 6.3], "900 K": [7.3, 7.3, 7.4, 8.4]}, "seebeck_mass_in_electron_masses": {"300 K": [3.8, 3.8, 3.8, 3.3], "600 K": [3.6, 3.6, 3.6, 3.4], "900 K": [3.2, 3.2, 3.2, 3.1]}, "highest_power_factor_over_relaxation_time_1e10_W_per_m_K2_s": {"300 K": 8.6, "600 K": 12, "900 K": 13}, "doping_at_that_power_factor_per_cm3": {"300 K": 3e+20, "600 K": 7e+20, "900 K": 1e+21}, "seebeck_coefficient_at_that_power_factor_microvolt_per_K": {"300 K": -182, "600 K": -188, "900 K": -195}, "gap_of_these_bands_eV": 5.07}, "ground_state": {"method": "r²SCAN", "program": "dft", "energy_above_hull_meV_per_atom": 0, "magnetic_order": "none"}, "notes_on_the_results": {"notes": ["The bands have a gap of 5.07 eV, against a gap of 5.07 eV without spin–orbit coupling.", "The sums count the calculated bands' states within 1.2 eV of the band edges, with BoltzTraP2's limit on the Fermi function's argument (fd._FD_XMAX) set to 60. For the second set, our script finds the mean squared velocity at each energy in bins of 0.005 meV, on up to eight randomly shifted k-meshes.", "BoltzTraP2 interpolated the bands from 79 k-points that symmetry leaves distinct, and misses further points near the edges by about 3 meV. The crystal's lattice planes lie up to 13.6 Å apart, so each k-point near a band edge was put on a line of 12 across the zone, at right angles to those planes. As a check, the sums were repeated with lines of half as many, and with a Fourier series that is smoother from one line to the next, each time with other random shifts. That changes the given tables of Seebeck coefficients and conductivities by 5% or less, with a coefficient's size taken as at least 86 μV/K and at most 500. Any that it changes by over 5%, or doesn't give, is null, as is an axis's coefficient wherever its conductivity is. So is any mass or power factor that rests on one, or itself changes by over 10%, or whose best doping isn't settled.", "The highest power factor is sought among the dopings of 10¹⁷ to 10²¹ per cm³ that give the coefficient the carriers' own sign, and leave the Fermi level within 0.5 eV of the gap. At 900 K it is still rising at one of those limits.", "The remaining notes are on the crystal's structure and ground state.", "An estimate puts this formula's other structure higher. It rests on a stored DFT result in the DFT code's r²SCAN+rVV10, shifted by a fit to the scale of the DFT code's r²SCAN. Only the shift depends on a structure that a learned potential relaxed."]}, "run_times": {"this_property": ["r²SCAN+SOC single point with band energies, 2 runs (42 atoms, 25 k-points): 27 s (bands at 12 k-points) and 57 s (bands at 39 k-points) on 16 vCPUs (AMD EPYC).", "r²SCAN+SOC single point with band energies (42 atoms, 25 k-points, bands at 62 k-points): 4.9 min on 16 vCPUs (Intel Xeon).", "BoltzTraP2, band interpolation and Boltzmann transport, 3 runs (42 atoms, 38 bands): from 17 s (42 irreducible k-points) to 21 s (79 irreducible k-points) on 4 vCPUs (AMD EPYC), summing to 57 s.", "Together these used 1.7 vCPU-hours."]}}